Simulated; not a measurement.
{"formula": "Li2MgUS4", "space_group": "P2/m", "property": "magnetic ground state among collinear orders", "method": {"name": "r²SCAN", "program": "dft", "known_error": "On compounds of Ce, Yb and the actinides in our tests, it told rightly whether a magnet has a net moment or is an antiferromagnet in 29 of 41, and gave moments to 30 of 43 that have no magnetic order. Its competing phases and elements may have used any of our builds. Put on one zero, their energies agreed within 0.13 meV per atom in nine of ten, but about one magnetic run in fifty ended in another state."}, "notes": ["The moments are spins alone, and a site's is that within a sphere whose radius is about 0.4 of its atom's shortest bond.", "A label such as S1 counts that element's sites, in the structure's order.", "A partly filled 5f shell has several states in r²SCAN, and a calculation can end in one that is up to 0.1 eV per atom above the lowest, with another gap and another ranking of the magnetic orders.", "The moments on uranium are the spins alone, without the orbital moment, which opposes the spin and is usually as large or larger. The real moments on uranium, and their order, may be quite different, or they may vanish.", "r²SCAN puts the filled 5f levels of uranium too high and the empty ones too low, so the real gap may be much wider than r²SCAN's."], "caution": "Some of these results are doubtful; see the notes after them.", "structure": {"cell": {"a": 6.503, "b": 3.884, "c": 6.504, "beta": 108.99}, "sites": [["Li", "1a", 0, 0, 0], ["Li", "1e", 0.5, 0.5, 0], ["Mg", "1f", 0, 0.5, 0.5], ["U", "1g", 0.5, 0, 0.5], ["S", "2m", 0.2406, 0, 0.7396], ["S", "2n", 0.2451, 0.5, 0.2481]], "relaxed_in": "r²SCAN", "starting_structure": "a calculated one from the Alexandria database"}, "values": {"magnetic_order": "ferromagnetic", "kind_of_order_is_decided_in_this_method": false, "net_moment_μB_per_formula_unit": 2.0, "magnetisation_T": 0.15, "site_moments_μB": {"U": 1.88, "S1": -0.05, "S2": -0.03}, "list_of_orders": [{"order": "spins opposed in none of the U–U pairs at 3.88 Å and all at 6.50 Å", "energy_meV_per_magnetic_atom": -18.7}, {"order": "parallel spins", "energy_meV_per_magnetic_atom": 0}, {"order": "spins opposed in all of the U–U pairs at 3.88 Å and half at 6.50 Å", "energy_meV_per_magnetic_atom": 0.3}, {"order": "spins opposed in all of the U–U pairs at 3.88 Å and none at 6.50 Å", "energy_meV_per_magnetic_atom": 0.4}]}, "ground_state": {"method": "r²SCAN", "program": "dft", "energy_above_hull_meV_per_atom": 15}, "notes_on_the_results": {"notes": ["By their coarse meshes of k-points, the list's energies can be several meV off.", "The magnetic order is undecided, since the lowest states are too close to rank with confidence. One of them has opposed spins and no net moment, and the values are for another.", "This is the lowest state found from nine collinear starts. The list's distances and energies, per U, are from rougher runs with fewer k-points, on the structure relaxed from parallel spins. With the two compared states relaxed and with the full k-points, the best other state lies 0.6 meV per U higher. The gap depends on the order: in r²SCAN and on the same k-points, another state, with opposed spins and no net moment, has a gap that is 0.15 eV wider. The list leaves out further states, from +1.1 up.", "The rougher runs and the final ones disagree by far more than their k-points explain, so they probably reached different fillings of the orbitals. So the differences from parallel spins in the list aren't couplings of the spins, and the order is in doubt.", "Its bands and formation energy have no values with spin–orbit coupling, since the further runs for that didn't find the crystal's gap again, even without the coupling.", "The sizes of their spin moments in μB with the coupling, and in brackets without it, are: U 1.75 (1.88), net 1.90 (2.00) per formula unit."]}}